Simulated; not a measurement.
{"formula": "Be2GeSiN4", "space_group": "I-4", "property": "surface energy and band edges", "of": {"face": "(1 1 0)", "terminations": ["BeSiN2, with BeGeN2 at 1.46 Å beneath it as cut", "BeGeN2, with BeSiN2 at 1.46 Å beneath it as cut"]}, "method": {"name": "r²SCAN on a slab, with HSE06 for the band edges that are marked so", "program": "dft", "known_error": "In our tests on ten faces, ionisation energies were on average 0.4 eV off in HSE06 and 0.8 in r²SCAN, and up to 1.1 and 1.7 too low (MgO), and seven faces' affinities 0.3 and 0.4 eV off on average, and up to 0.9 and 1.2; the surface energy is untested."}, "notes": ["The band edges are the crystal's own, and leave out the face's states in the gap, which either side may hold.", "The cut breaks 8.3 Be–N (1.76 to 1.78 Å), 4.2 Ge–N (1.85 Å) and 4.2 Si–N (1.75 Å) bonds per nm², for the two new faces together.", "The slab's two sides differ, so its energy and stress are their means, and any pair of numbers is in the order of the terminations.", "The slab is bare and stoichiometric. A learned potential (PET-OMat) chose its cut and starting positions, from which r²SCAN relaxed it, with its middle held. A reconstruction may have been missed.", "The remaining notes are on the crystal's structure and ground state.", "The gap in r²SCAN is typically 20 to 30% too narrow, by our tests."], "caution": "Some of these results are doubtful; see the notes after them.", "structure": {"cell": {"a": 4.115, "c": 8.267}, "sites": [["Be", "2a", 0, 0, 0], ["Be", "2c", 0, 0.5, 0.25], ["Ge", "2b", 0, 0, 0.5], ["Si", "2d", 0, 0.5, 0.75], ["N", "8g", 0.2377, 0.2441, 0.8704]], "relaxed_in": "r²SCAN", "starting_structure": "a calculated one from the Open Quantum Materials Database", "slab": {"atoms": 48, "thickness_A": 17.5, "surface_cell": {"a": 5.05, "b": 5.05, "gamma": 109.7}}}, "values": {"mean_surface_energy_J_per_m2": 2.51, "ionisation_energy_eV": [6.94, 6.71], "electron_affinity_eV": [2.89, 2.67], "ionisation_energy_hse06_eV": [7.47, 7.19], "electron_affinity_hse06_eV": [2.75, 2.46], "filled_surface_states_above_valence_top_eV": 0.58, "empty_surface_states_below_conduction_bottom_eV": 0.95, "mean_tensile_surface_stress_averaged_over_directions_N_per_m": -0.5, "outer_atoms_move_out_from_slab_middle_A": [{"N": 0.01, "Be": -0.21, "Si": -0.22}, {"N": -0.01, "Be": -0.21, "Ge": -0.17}]}, "ground_state": {"method": "r²SCAN", "program": "dft", "energy_above_hull_meV_per_atom": 7, "magnetic_order": "none"}, "notes_on_the_results": {"notes": ["The face's states suggest that broken Ge–N and Si–N bonds are left dangling, and a face that rebonds can have a far lower energy and other band edges."]}, "run_times": {"this_property": ["The learned potential PET-OMat, first guess at the structure, which DFT may not use (8 atoms): 9 s on 4 vCPUs (Intel Xeon).", "The learned potential PET-OMat, screening and relaxations of candidate slabs, 5 runs (at most 128 atoms): from 48 s (1 face) to 8.4 min (14 faces) on 16 vCPUs, summing to 13 min.", "r²SCAN single point, 25 runs: from 14 s (40 atoms, 25 k-points, cell with vacuum) to 8.0 min (128 atoms, 64 k-points, cell with vacuum) on 16 vCPUs, summing to 34 min.", "r²SCAN single point, 11 runs: from 6 s (8 atoms, 144 k-points) to 40 s (64 atoms, 10 k-points, cell with vacuum) on 4 vCPUs, summing to 3.1 min.", "r²SCAN relaxation in a fixed cell (32 atoms, 16 k-points, cell with vacuum, 5 steps): 4 s on one H100 GPU.", "r²SCAN relaxation in a fixed cell, 3 runs (cell with vacuum, 5 steps): from 19 s (64 atoms, 8 k-points) to 53 s (96 atoms, 8 k-points) on 16 vCPUs (AMD EPYC), summing to 99 s.", "r²SCAN single point with band energies, 2 runs (cell with vacuum): 42 s (48 atoms, 16 k-points, bands at 38 k-points) and 97 s (96 atoms, 10 k-points, bands at 26 k-points) on 16 vCPUs (AMD EPYC).", "r²SCAN single point with band energies, 2 runs (8 atoms, bands at 1 k-point): 6 s (75 k-points) and 7 s (5×5×5 k-mesh) on 4 vCPUs (AMD EPYC).", "HSE06 single point with band energies (8 atoms, 75 k-points, bands at 1 k-point): 5 s on 16 vCPUs (AMD EPYC).", "HSE06 single point, 2 runs (cell with vacuum): 1.8 min (32 atoms, 9 k-points) and 10 min (64 atoms, 6 k-points) on 16 vCPUs (AMD EPYC).", "Together these used 17 vCPU-hours and 4 s of an H100.", "These runs were for 8 cuts of its faces together."]}}